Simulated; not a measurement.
{"material": "amorphous SiO₂/largely crystalline HfO₂ with an oxide layer of 75% Ta and 25% Sn", "family": "dipole layers between amorphous silica and largely crystalline hafnia", "design": {"dopant": "Ta", "codopant": "Sn", "share": 25}, "added_cations_1e14_per_cm2": {"Sn": 1.81, "Ta": 5.44}, "method": "Learned potentials made this structure. NEP89 quenched the two films, and PET-MAD relaxed them, and then, with every mass set to 25 u, melted the middle of the stack at 5000 K, held it at 3200 K for 4.5 ps, cooled it to 1400 K in 9 ps and then to 100 K, and relaxed it. r²SCAN at 500 eV (PAW, Γ point, dipole correction) then relaxed it for up to 12 steps, towards 0.12 eV/Å. Atoms tagged 0 stayed where the potentials put them, and those tagged 2 moved as one body. The undoped stacks' and crystalline oxides' values were calculated beforehand in the DFT code, with the same PAW files. A threshold shift is the vacuum step of a blank, which is the same stack with a layer of HfO₂, less this stack's.", "check_against_measurements": "This method missed its check: for six elements, differences between mean shifts were 0.32 V off, where 0.25 was allowed and predicting no change gives 0.44. That supports a large change's direction, and not its size. The other quantities are unchecked. No measured shift was compared for Sn.", "limits": "There is no silicon channel, gate metal or fixed charge, and the layer was put at the interface by hand. The potentials have no explicit long-range electrostatics. PET-MAD's energies favour large dipoles more than r²SCAN's do, so it probably exaggerates differences between layers. The slab's free faces can set its gap. The melt's height is fixed by an assumed volume for each oxide, which the added thickness mostly repeats.", "note": "This is one small glass. Its step scatters from glass to glass by 0.6 to 1.2 V, depending on the layer, so only the mean of many is a prediction. A state's shares are as the DFT code divides it among the atoms, and another division would give other shares.", "zero_of_the_shifts": "The blank only adds HfO₂ to HfO₂, which should shift nothing, yet its vacuum step lies 0.26 ± 0.05 V from that of the stack with no layer, for an unknown cause. So the zero of these shifts is unsure by about that much, and those from the blank were mostly more negative than the measured ones. This layer's mean shift is negative from the blank and positive from the stack with no layer, so the calculation doesn't show which way it moves a threshold.", "threshold_shift_of_all_cells_V": {"mean": -0.155, "standard_error": 0.073, "cells": 118, "mean_from_the_stack_with_no_layer": 0.145}, "r2SCAN": {"vacuum_step_hafnia_less_silica_eV": -2.322, "slab_gap_eV": 3.709, "highest_filled_state_shares": {"O": 0.95, "Si": 0.0, "Hf": 0.03, "Ta": 0.02, "Sn": 0.0}, "lowest_empty_state_shares": {"O": 0.41, "Si": 0.0, "Hf": 0.59, "Ta": 0.0, "Sn": 0.0}, "threshold_shift_V": 1.177, "largest_force_left_eV_per_angstrom": 0.074, "dopants": {"Sn": {"effective_coordination_number": 4.85, "oxygen_bond_angstrom": 1.991, "share_of_its_oxygens_on_Si": 0.3, "share_of_its_oxygens_on_Hf": 0.2}, "Ta": {"effective_coordination_number": 4.72, "oxygen_bond_angstrom": 1.918, "share_of_its_oxygens_on_Si": 0.24, "share_of_its_oxygens_on_Hf": 0.44}}, "Si_O_Si_bridges": 41, "oxygens_on_one_Si": 14, "O_O_bonds": 0}, "structure_from_the_learned_potentials": {"cell_angstrom": [10.5, 10.5, 30.0], "elements": "O O O O O O O O O Si O O Si Si O Si Si Si O O O O O O O Si O O O O O Si O O O O O O O O O O Si Si Si O Si O O O Si O O O Si Si O O Si Si Si O Si O Si Si O O Si O Si Si O Hf O O Hf Hf Hf O O Hf Hf O O O O Hf O O O O Hf Hf Hf Hf Hf O O O O Hf Hf O O O Hf O Hf O O O Hf Hf O O Hf O O Hf O Hf O O O Hf Hf O O O O O O Hf O O O O O O O O O O O Ta Ta O Ta O O O O O O Sn O O Ta O O Sn O O Ta Ta O O O O O", "tags": "011011101101010001010010001001110010000111001101111111010001000001001111211122121221111211221111112221122222122211212222221212211111221222121111111111111111111111111111111", "positions_angstrom": [[2.528, 2.356, 7.94], [2.619, 8.291, 10.9], [1.738, 10.176, 9.256], [9.384, 2.866, 5.667], [5.524, 3.578, 18.78], [8.88, 1.402, 12.205], [6.636, 0.972, 17.239], [5.701, 1.542, 8.325], [4.302, 2.223, 10.813], [2.546, 8.788, 9.37], [9.777, 0.232, 5.937], [0.643, 1.594, 14.265], [1.121, 2.605, 8.714], [7.796, 1.986, 16.695], [4.651, 5.591, 5.397], [5.046, 5.304, 8.551], [5.757, 1.38, 6.712], [9.172, 9.483, 9.941], [10.267, 6.33, 7.752], [4.74, 4.352, 16.144], [6.161, 8.542, 8.055], [0.676, 4.146, 8.557], [4.2, 9.528, 12.696], [8.3, 8.687, 6.385], [2.06, 7.514, 8.538], [2.782, 2.344, 6.321], [2.053, 0.123, 11.921], [6.246, 7.569, 5.612], [6.214, 5.723, 7.52], [10.312, 10.118, 10.876], [9.102, 7.909, 10.269], [9.283, 6.52, 11.065], [2.756, 3.814, 5.633], [6.211, 10.37, 6.238], [6.87, 2.166, 10.621], [10.495, 1.789, 7.872], [9.468, 9.701, 8.391], [2.093, 6.323, 6.228], [4.251, 1.66, 6.099], [4.008, 9.16, 8.875], [1.13, 2.005, 10.231], [5.796, 8.714, 10.717], [6.706, 8.83, 6.558], [8.045, 3.649, 6.253], [2.706, 9.154, 12.27], [7.184, 6.159, 14.65], [3.29, 5.213, 6.216], [6.258, 8.087, 13.146], [8.629, 1.431, 15.456], [4.854, 6.643, 9.452], [5.246, 4.677, 17.698], [5.503, 4.021, 9.396], [7.867, 10.327, 10.293], [8.131, 6.45, 12.191], [1.117, 7.121, 7.267], [7.565, 0.947, 11.435], [1.428, 1.684, 5.672], [7.371, 4.934, 5.425], [9.78, 4.975, 8.519], [1.164, 0.414, 10.598], [6.162, 5.963, 5.914], [6.855, 2.518, 6.277], [9.676, 9.382, 6.82], [8.59, 4.231, 7.693], [10.389, 1.69, 6.241], [5.245, 8.221, 9.305], [3.717, 4.89, 7.746], [0.492, 8.458, 6.575], [5.709, 9.278, 12.227], [9.175, 5.323, 9.973], [5.554, 2.433, 9.73], [7.565, 7.239, 13.504], [3.525, 9.011, 24.603], [1.592, 3.152, 20.507], [1.6, 6.159, 17.177], [1.324, 3.973, 18.776], [1.776, 2.611, 24.173], [1.776, 7.86, 24.17], [0.228, 5.628, 18.746], [7.028, 6.57, 24.539], [4.78, 9.045, 18.734], [3.525, 5.196, 23.072], [5.276, 7.859, 24.171], [0.406, 6.747, 14.641], [10.18, 2.215, 20.32], [1.923, 1.347, 19.533], [3.768, 7.274, 20.364], [0.029, 10.446, 23.072], [0.06, 4.728, 20.961], [9.468, 7.263, 19.523], [0.024, 3.761, 24.596], [5.274, 9.326, 22.783], [6.504, 4.315, 14.696], [7.075, 0.728, 19.137], [5.25, 8.536, 20.585], [10.44, 0.947, 18.74], [5.416, 3.066, 20.679], [6.993, 7.545, 19.941], [0.027, 6.572, 24.539], [3.527, 1.321, 24.545], [1.776, 4.075, 22.781], [8.749, 8.744, 20.601], [3.12, 7.383, 18.339], [8.778, 9.33, 22.779], [1.778, 1.348, 22.591], [8.779, 6.601, 22.585], [8.776, 2.609, 24.166], [0.027, 9.013, 24.597], [3.518, 0.305, 18.741], [7.023, 3.76, 24.592], [5.272, 1.347, 22.585], [7.027, 1.32, 24.536], [8.713, 3.679, 20.574], [1.912, 8.475, 20.782], [5.276, 6.598, 22.587], [2.143, 9.185, 18.875], [5.274, 2.61, 24.166], [8.775, 4.078, 22.778], [8.781, 1.35, 22.583], [0.025, 5.195, 23.071], [1.778, 6.597, 22.587], [7.026, 10.443, 23.07], [1.524, 6.858, 19.629], [3.526, 3.762, 24.598], [2.292, 9.97, 15.015], [7.025, 5.195, 23.07], [3.526, 10.444, 23.076], [7.178, 3.453, 16.379], [8.704, 4.862, 19.02], [0.126, 9.481, 21.007], [0.453, 8.673, 16.341], [3.52, 9.799, 21.04], [1.779, 9.324, 22.779], [8.777, 7.862, 24.167], [7.34, 2.171, 20.438], [3.526, 6.57, 24.542], [0.026, 1.32, 24.542], [5.273, 4.076, 22.776], [8.725, 1.974, 18.106], [7.026, 9.011, 24.596], [6.903, 4.57, 21.065], [2.658, 5.745, 14.618], [0.716, 1.031, 16.964], [3.815, 5.431, 18.055], [6.322, 5.857, 17.675], [2.786, 4.921, 16.278], [7.868, 6.656, 18.389], [9.432, 6.077, 17.127], [1.073, 5.518, 13.263], [3.288, 1.945, 13.947], [5.092, 3.952, 13.241], [8.88, 10.112, 19.148], [7.817, 3.498, 13.635], [2.403, 4.323, 12.351], [2.013, 3.33, 16.021], [9.382, 2.341, 13.858], [0.243, 6.348, 11.775], [3.513, 3.683, 20.94], [1.995, 1.293, 15.55], [10.464, 4.177, 13.647], [6.479, 0.19, 12.399], [9.379, 7.598, 15.831], [5.086, 1.18, 19.71], [7.932, 8.073, 17.193], [1.91, 8.155, 15.264], [3.722, 2.996, 12.529], [2.066, 8.093, 13.304], [3.389, 7.838, 16.378], [8.648, 8.252, 14.146], [6.976, 9.904, 20.927], [3.398, 1.026, 16.959]]}, "structure_after_r2SCAN": {"cell_angstrom": [10.5, 10.5, 30.0], "elements": "O O O O O O O O O Si O O Si Si O Si Si Si O O O O O O O Si O O O O O Si O O O O O O O O O O Si Si Si O Si O O O Si O O O Si Si O O Si Si Si O Si O Si Si O O Si O Si Si O Hf O O Hf Hf Hf O O Hf Hf O O O O Hf O O O O Hf Hf Hf Hf Hf O O O O Hf Hf O O O Hf O Hf O O O Hf Hf O O Hf O O Hf O Hf O O O Hf Hf O O O O O O Hf O O O O O O O O O O O Ta Ta O Ta O O O O O O Sn O O Ta O O Sn O O Ta Ta O O O O O", "tags": "011011101101010001010010001001110010000111001101111111010001000001001111211122121221111211221111112221122222122211212222221212211111221222121111111111111111111111111111111", "positions_angstrom": [[2.528, 2.356, 7.94], [2.594, 8.3, 10.901], [1.746, 10.18, 9.242], [9.384, 2.866, 5.667], [5.499, 3.613, 18.762], [8.898, 1.395, 12.177], [6.637, 0.931, 17.225], [5.701, 1.542, 8.325], [4.282, 2.219, 10.788], [2.547, 8.787, 9.368], [9.777, 0.232, 5.937], [0.64, 1.636, 14.26], [1.121, 2.605, 8.714], [7.786, 1.942, 16.655], [4.651, 5.591, 5.397], [5.046, 5.304, 8.551], [5.757, 1.38, 6.712], [9.179, 9.478, 9.938], [10.267, 6.33, 7.752], [4.746, 4.329, 16.108], [6.161, 8.542, 8.055], [0.676, 4.146, 8.557], [4.207, 9.538, 12.667], [8.3, 8.687, 6.385], [2.06, 7.514, 8.538], [2.782, 2.344, 6.321], [2.065, 0.153, 11.904], [6.246, 7.569, 5.612], [6.214, 5.723, 7.52], [10.327, 10.104, 10.873], [9.102, 7.906, 10.272], [9.256, 6.514, 11.062], [2.756, 3.814, 5.633], [6.211, 10.37, 6.238], [6.854, 2.158, 10.628], [10.495, 1.789, 7.872], [9.468, 9.701, 8.391], [2.093, 6.323, 6.228], [4.251, 1.66, 6.099], [4.022, 9.158, 8.915], [1.126, 2.009, 10.231], [5.836, 8.688, 10.728], [6.706, 8.83, 6.558], [8.045, 3.649, 6.253], [2.708, 9.184, 12.251], [7.169, 6.115, 14.624], [3.29, 5.213, 6.216], [6.24, 8.09, 13.182], [8.609, 1.385, 15.41], [4.858, 6.638, 9.46], [5.286, 4.689, 17.637], [5.503, 4.02, 9.396], [7.876, 10.328, 10.281], [8.074, 6.438, 12.159], [1.117, 7.121, 7.267], [7.569, 0.942, 11.42], [1.428, 1.684, 5.672], [7.371, 4.934, 5.425], [9.78, 4.975, 8.519], [1.167, 0.415, 10.579], [6.162, 5.963, 5.914], [6.855, 2.518, 6.277], [9.676, 9.382, 6.82], [8.59, 4.231, 7.693], [10.389, 1.69, 6.241], [5.264, 8.213, 9.317], [3.717, 4.89, 7.746], [0.492, 8.458, 6.575], [5.723, 9.271, 12.229], [9.179, 5.313, 9.978], [5.548, 2.431, 9.722], [7.54, 7.212, 13.49], [3.562, 8.942, 24.598], [1.64, 3.167, 20.482], [1.653, 6.194, 17.172], [1.417, 4.028, 18.776], [1.813, 2.542, 24.168], [1.813, 7.79, 24.165], [0.277, 5.654, 18.732], [7.064, 6.501, 24.534], [4.85, 9.13, 18.718], [3.562, 5.126, 23.067], [5.313, 7.79, 24.166], [0.441, 6.748, 14.667], [10.217, 2.23, 20.276], [1.971, 1.386, 19.51], [3.79, 7.326, 20.33], [0.066, 10.377, 23.067], [0.097, 4.719, 20.953], [9.493, 7.245, 19.544], [0.06, 3.692, 24.591], [5.312, 9.257, 22.778], [6.49, 4.274, 14.646], [7.094, 0.721, 19.119], [5.285, 8.568, 20.544], [10.458, 0.946, 18.718], [5.448, 3.087, 20.65], [7.018, 7.568, 19.891], [0.064, 6.503, 24.534], [3.564, 1.252, 24.54], [1.813, 4.006, 22.776], [8.784, 8.75, 20.577], [3.13, 7.413, 18.3], [8.815, 9.261, 22.774], [1.815, 1.279, 22.586], [8.816, 6.532, 22.58], [8.813, 2.54, 24.16], [0.064, 8.944, 24.592], [3.562, 0.373, 18.687], [7.06, 3.69, 24.587], [5.31, 1.278, 22.58], [7.064, 1.251, 24.531], [8.751, 3.684, 20.552], [1.958, 8.535, 20.733], [5.313, 6.529, 22.582], [2.202, 9.256, 18.846], [5.311, 2.54, 24.161], [8.812, 4.009, 22.773], [8.818, 1.281, 22.578], [0.062, 5.126, 23.066], [1.815, 6.528, 22.582], [7.063, 10.374, 23.065], [1.539, 6.933, 19.59], [3.563, 3.693, 24.593], [2.28, 10.036, 15.02], [7.062, 5.126, 23.065], [3.563, 10.375, 23.071], [7.161, 3.404, 16.337], [8.76, 4.852, 18.989], [0.154, 9.517, 20.989], [0.441, 8.707, 16.329], [3.566, 9.827, 21.032], [1.816, 9.254, 22.774], [8.814, 7.793, 24.162], [7.378, 2.182, 20.402], [3.563, 6.501, 24.537], [0.063, 1.251, 24.537], [5.31, 4.007, 22.771], [8.728, 1.934, 18.061], [7.063, 8.942, 24.591], [6.944, 4.577, 21.048], [2.687, 5.766, 14.573], [0.748, 1.079, 16.961], [3.901, 5.518, 17.986], [6.418, 5.811, 17.597], [2.816, 4.96, 16.232], [7.914, 6.643, 18.37], [9.495, 6.087, 17.118], [1.052, 5.502, 13.262], [3.282, 1.98, 13.944], [5.074, 3.964, 13.19], [8.898, 10.099, 19.124], [7.801, 3.464, 13.587], [2.372, 4.32, 12.337], [1.988, 3.394, 15.998], [9.368, 2.326, 13.834], [0.201, 6.355, 11.808], [3.551, 3.734, 20.959], [2.014, 1.361, 15.527], [10.425, 4.189, 13.676], [6.504, 0.177, 12.401], [9.404, 7.586, 15.795], [5.112, 1.227, 19.699], [7.98, 8.059, 17.171], [1.912, 8.22, 15.247], [3.701, 3.001, 12.493], [2.051, 8.154, 13.304], [3.392, 7.904, 16.355], [8.656, 8.202, 14.112], [7.01, 9.905, 20.926], [3.425, 1.124, 16.927]]}, "run_times": ["melt and quench of 2 cells with the learned potential PET-MAD, 64 runs (171 atoms): 2,475 to 5,397 s each on 4 vCPUs (AMD EPYC, Intel Xeon).", "r²SCAN relaxation, 128 runs (171 atoms): 139 to 2,448 s each on 16 vCPUs (AMD EPYC, Intel Xeon).", "HSE06 single point, 4 runs (171 atoms): 484 to 1,053 s each on 16 vCPUs (AMD EPYC, Intel Xeon)."]}